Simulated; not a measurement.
{"formula": "SnP2O7", "space_group": "P-1", "property": "shifts of the vibrations at Γ with pressure", "method": {"name": "harmonic modes at Γ, from force constants by perturbation theory in r²SCAN, in cells with 2% less and more volume, with the shape and atoms relaxed", "program": "The DFT code, with our own scripts for the modes and their slopes", "known_error": "In our tests on 14 insulators without moments, half of 62 measured slopes, all under 10 cm⁻¹ per GPa, were met within 0.4, and nine in ten within 1.1."}, "notes": ["A Grüneisen parameter is −d ln ν/d ln V, and a slope is that times the frequency over the bulk modulus, both at zero pressure and 0 K.", "In our tests, two codes' Grüneisen parameters differed by up to 0.15 for lines above 170 cm⁻¹, and mostly by up to 0.4 for those from 90 to 150, and none under 90 was compared. For a line near 90 cm⁻¹ that pressure softens fast, they were −5.9 and −4.4.", "Polar modes are taken at their transverse frequencies.", "The cell's angles change too, so the axes' changes needn't add up to the volume's.", "The values leave out spin–orbit coupling.", "The remaining notes are on the crystal's structure and ground state.", "The gap in r²SCAN is typically 20 to 30% too narrow, by our tests."], "structure": {"cell": {"a": 5.116, "b": 6.764, "c": 8.415, "alpha": 68.66, "beta": 88.81, "gamma": 88.8}, "sites": [["Sn", "2i", 0.2419, 0.2104, 0.2312], ["P", "2i", 0.2474, 0.1161, 0.6636], ["P", "2i", 0.2768, 0.4512, 0.8127], ["O", "2i", 0.0356, 0.9407, 0.2842], ["O", "2i", 0.0958, 0.6414, 0.7396], ["O", "2i", 0.1765, 0.2867, 0.9781], ["O", "2i", 0.2857, 0.344, 0.6733], ["O", "2i", 0.3099, 0.1494, 0.4804], ["O", "2i", 0.4372, 0.9623, 0.7866], ["O", "2i", 0.4439, 0.4843, 0.1746]], "relaxed_in": "r²SCAN", "starting_structure": "a calculated one from the Materials Project"}, "values": {"highest_mode_slope_cm-1_per_GPa": 4.3, "highest_mode_gruneisen_parameter": 0.15, "least_gruneisen_parameter_of_modes_from_50_cm-1": null, "modes": [{"frequency_cm-1": 76, "symmetry": "Ag", "allowed_in": "Raman", "gruneisen_parameter": 0.9, "slope_cm-1_per_GPa": 1.6, "kinetic_energy_and_motion": "O 48%, Sn 40%"}, {"frequency_cm-1": 79, "symmetry": "Ag", "allowed_in": "Raman", "gruneisen_parameter": 2.3, "slope_cm-1_per_GPa": 4.4, "kinetic_energy_and_motion": "O 47%, Sn 43%"}, {"frequency_cm-1": 90, "symmetry": "Ag", "allowed_in": "Raman", "gruneisen_parameter": null, "slope_cm-1_per_GPa": null, "kinetic_energy_and_motion": "O 75%, P 17%; turns P₂O₇ groups"}, {"frequency_cm-1": 122, "symmetry": "Ag", "allowed_in": "Raman", "gruneisen_parameter": 0.6, "slope_cm-1_per_GPa": 1.8, "kinetic_energy_and_motion": "O 68%, P 18%"}, {"frequency_cm-1": 144, "symmetry": "Ag", "allowed_in": "Raman", "gruneisen_parameter": 0.4, "slope_cm-1_per_GPa": 1.5, "kinetic_energy_and_motion": "O 56%, Sn 34%"}, {"frequency_cm-1": 147, "symmetry": "Au", "allowed_in": "infrared", "gruneisen_parameter": 0.1, "slope_cm-1_per_GPa": 0.5, "kinetic_energy_and_motion": "O 93%; bends P₂O₇ groups"}, {"frequency_cm-1": 159, "symmetry": "Ag", "allowed_in": "Raman", "gruneisen_parameter": 0.2, "slope_cm-1_per_GPa": 0.6, "kinetic_energy_and_motion": "O 58%, Sn 32%"}, {"frequency_cm-1": 179, "symmetry": "Au", "allowed_in": "infrared", "gruneisen_parameter": 1.82, "slope_cm-1_per_GPa": 7.8, "kinetic_energy_and_motion": "O 81%, P 16%; turns P₂O₇ groups"}, {"frequency_cm-1": 181, "symmetry": "Au", "allowed_in": "infrared", "gruneisen_parameter": 0.18, "slope_cm-1_per_GPa": 0.8, "kinetic_energy_and_motion": "O 89%; bends P₂O₇ groups"}, {"frequency_cm-1": 192, "symmetry": "Au", "allowed_in": "infrared", "gruneisen_parameter": 0.5, "slope_cm-1_per_GPa": 2.3, "kinetic_energy_and_motion": "O 79%"}, {"frequency_cm-1": 195, "symmetry": "Ag", "allowed_in": "Raman", "gruneisen_parameter": 1.98, "slope_cm-1_per_GPa": 9.2, "kinetic_energy_and_motion": "O 79%; turns P₂O₇ groups"}, {"frequency_cm-1": 206, "symmetry": "Ag", "allowed_in": "Raman", "gruneisen_parameter": 1.19, "slope_cm-1_per_GPa": 5.8, "kinetic_energy_and_motion": "O 77%, P 16%"}, {"frequency_cm-1": 227, "symmetry": "Au", "allowed_in": "infrared", "gruneisen_parameter": 0.64, "slope_cm-1_per_GPa": 3.5, "kinetic_energy_and_motion": "O 88%; turns P₂O₇ groups"}, {"frequency_cm-1": 230, "symmetry": "Au", "allowed_in": "infrared", "gruneisen_parameter": 0.51, "slope_cm-1_per_GPa": 2.8, "kinetic_energy_and_motion": "O 76%, Sn 16%"}, {"frequency_cm-1": 261, "symmetry": "Ag", "allowed_in": "Raman", "gruneisen_parameter": 0.75, "slope_cm-1_per_GPa": 4.7, "kinetic_energy_and_motion": "O 57%, Sn 31%"}, {"frequency_cm-1": 270, "symmetry": "Au", "allowed_in": "infrared", "gruneisen_parameter": 0.2, "slope_cm-1_per_GPa": 1.3, "kinetic_energy_and_motion": "O 49%, Sn 43%"}, {"frequency_cm-1": 286, "symmetry": "Ag", "allowed_in": "Raman", "gruneisen_parameter": 1.03, "slope_cm-1_per_GPa": 7.0, "kinetic_energy_and_motion": "O 70%, Sn 16%"}, {"frequency_cm-1": 292, "symmetry": "Au", "allowed_in": "infrared", "gruneisen_parameter": 0.4, "slope_cm-1_per_GPa": 2.8, "kinetic_energy_and_motion": "O 60%, Sn 29%"}, {"frequency_cm-1": 309, "symmetry": "Ag", "allowed_in": "Raman", "gruneisen_parameter": 0.97, "slope_cm-1_per_GPa": 7.1, "kinetic_energy_and_motion": "O 80%"}, {"frequency_cm-1": 340, "symmetry": "Au", "allowed_in": "infrared", "gruneisen_parameter": 0.21, "slope_cm-1_per_GPa": 1.7, "kinetic_energy_and_motion": "O 72%, Sn 16%; bends P₂O₇ groups"}, {"frequency_cm-1": 346, "symmetry": "Au", "allowed_in": "infrared", "gruneisen_parameter": 0.96, "slope_cm-1_per_GPa": 7.9, "kinetic_energy_and_motion": "O 90%; bends P₂O₇ groups"}, {"frequency_cm-1": 347, "symmetry": "Ag", "allowed_in": "Raman", "gruneisen_parameter": 0.34, "slope_cm-1_per_GPa": 2.9, "kinetic_energy_and_motion": "O 65%, Sn 20%; bends P₂O₇ groups"}, {"frequency_cm-1": 376, "symmetry": "Au", "allowed_in": "infrared", "gruneisen_parameter": 0.78, "slope_cm-1_per_GPa": 7.0, "kinetic_energy_and_motion": "O 70%, Sn 23%"}, {"frequency_cm-1": 378, "symmetry": "Ag", "allowed_in": "Raman", "gruneisen_parameter": 0.51, "slope_cm-1_per_GPa": 4.6, "kinetic_energy_and_motion": "O 86%; bends P₂O₇ groups"}, {"frequency_cm-1": 383, "symmetry": "Au", "allowed_in": "infrared", "gruneisen_parameter": 0.2, "slope_cm-1_per_GPa": 1.8, "kinetic_energy_and_motion": "O 90%; bends P₂O₇ groups"}, {"frequency_cm-1": 388, "symmetry": "Ag", "allowed_in": "Raman", "gruneisen_parameter": 0.33, "slope_cm-1_per_GPa": 3.0, "kinetic_energy_and_motion": "O 90%; bends P₂O₇ groups"}, {"frequency_cm-1": 398, "symmetry": "Ag", "allowed_in": "Raman", "gruneisen_parameter": 0.44, "slope_cm-1_per_GPa": 4.1, "kinetic_energy_and_motion": "O 86%; bends P₂O₇ groups"}, {"frequency_cm-1": 413, "symmetry": "Au", "allowed_in": "infrared", "gruneisen_parameter": 0.47, "slope_cm-1_per_GPa": 4.6, "kinetic_energy_and_motion": "O 87%; bends P₂O₇ groups"}, {"frequency_cm-1": 424, "symmetry": "Ag", "allowed_in": "Raman", "gruneisen_parameter": 0.71, "slope_cm-1_per_GPa": 7.1, "kinetic_energy_and_motion": "O 87%; bends P₂O₇ groups"}, {"frequency_cm-1": 457, "symmetry": "Au", "allowed_in": "infrared", "gruneisen_parameter": 0.82, "slope_cm-1_per_GPa": 8.9, "kinetic_energy_and_motion": "O 92%; bends P₂O₇ groups"}, {"frequency_cm-1": 471, "symmetry": "Ag", "allowed_in": "Raman", "gruneisen_parameter": 0.85, "slope_cm-1_per_GPa": 9.6, "kinetic_energy_and_motion": "O 92%; bends P₂O₇ groups"}, {"frequency_cm-1": 472, "symmetry": "Au", "allowed_in": "infrared", "gruneisen_parameter": 0.1, "slope_cm-1_per_GPa": 1.1, "kinetic_energy_and_motion": "O 53%, P 46%; bends P₂O₇ groups"}, {"frequency_cm-1": 502, "symmetry": "Ag", "allowed_in": "Raman", "gruneisen_parameter": 0.05, "slope_cm-1_per_GPa": 0.6, "kinetic_energy_and_motion": "O 62%, P 35%; bends P₂O₇ groups"}, {"frequency_cm-1": 558, "symmetry": "Au", "allowed_in": "infrared", "gruneisen_parameter": 0.25, "slope_cm-1_per_GPa": 3.3, "kinetic_energy_and_motion": "O 69%, P 31%; bends P₂O₇ groups"}, {"frequency_cm-1": 564, "symmetry": "Ag", "allowed_in": "Raman", "gruneisen_parameter": 0.2, "slope_cm-1_per_GPa": 2.8, "kinetic_energy_and_motion": "O 71%, P 29%; bends P₂O₇ groups"}, {"frequency_cm-1": 571, "symmetry": "Ag", "allowed_in": "Raman", "gruneisen_parameter": 0.28, "slope_cm-1_per_GPa": 3.8, "kinetic_energy_and_motion": "O 70%, P 30%; bends P₂O₇ groups"}, {"frequency_cm-1": 578, "symmetry": "Au", "allowed_in": "infrared", "gruneisen_parameter": 0.24, "slope_cm-1_per_GPa": 3.3, "kinetic_energy_and_motion": "O 68%, P 32%; bends P₂O₇ groups"}, {"frequency_cm-1": 606, "symmetry": "Au", "allowed_in": "infrared", "gruneisen_parameter": 0.31, "slope_cm-1_per_GPa": 4.5, "kinetic_energy_and_motion": "O 66%, P 29%; bends P₂O₇ groups"}, {"frequency_cm-1": 613, "symmetry": "Ag", "allowed_in": "Raman", "gruneisen_parameter": 0.29, "slope_cm-1_per_GPa": 4.2, "kinetic_energy_and_motion": "O 67%, P 26%; bends P₂O₇ groups"}, {"frequency_cm-1": 639, "symmetry": "Au", "allowed_in": "infrared", "gruneisen_parameter": 0.55, "slope_cm-1_per_GPa": 8.4, "kinetic_energy_and_motion": "O 65%, P 31%; bends P₂O₇ groups"}, {"frequency_cm-1": 654, "symmetry": "Ag", "allowed_in": "Raman", "gruneisen_parameter": 0.51, "slope_cm-1_per_GPa": 7.9, "kinetic_energy_and_motion": "O 65%, P 30%; bends P₂O₇ groups"}, {"frequency_cm-1": 725, "symmetry": "Au", "allowed_in": "infrared", "gruneisen_parameter": 0.62, "slope_cm-1_per_GPa": 10.8, "kinetic_energy_and_motion": "P 60%, O 40%; stretches P–O symmetrically"}, {"frequency_cm-1": 747, "symmetry": "Ag", "allowed_in": "Raman", "gruneisen_parameter": 0.67, "slope_cm-1_per_GPa": 12.0, "kinetic_energy_and_motion": "P 58%, O 42%; stretches P–O symmetrically"}, {"frequency_cm-1": 984, "symmetry": "Ag", "allowed_in": "Raman", "gruneisen_parameter": 0.1, "slope_cm-1_per_GPa": 2.4, "kinetic_energy_and_motion": "O 81%, P 19%; stretches P–O"}, {"frequency_cm-1": 984, "symmetry": "Au", "allowed_in": "infrared", "gruneisen_parameter": 0.12, "slope_cm-1_per_GPa": 2.9, "kinetic_energy_and_motion": "O 81%, P 19%; stretches P–O"}, {"frequency_cm-1": 1069, "symmetry": "Ag", "allowed_in": "Raman", "gruneisen_parameter": 0.05, "slope_cm-1_per_GPa": 1.3, "kinetic_energy_and_motion": "O 63%, P 37%; stretches P–O antisymmetrically"}, {"frequency_cm-1": 1071, "symmetry": "Au", "allowed_in": "infrared", "gruneisen_parameter": 0.06, "slope_cm-1_per_GPa": 1.6, "kinetic_energy_and_motion": "O 62%, P 38%; stretches P–O antisymmetrically"}, {"frequency_cm-1": 1077, "symmetry": "Ag", "allowed_in": "Raman", "gruneisen_parameter": 0.01, "slope_cm-1_per_GPa": 0.3, "kinetic_energy_and_motion": "O 73%, P 26%; stretches P–O antisymmetrically"}, {"frequency_cm-1": 1088, "symmetry": "Au", "allowed_in": "infrared", "gruneisen_parameter": -0.01, "slope_cm-1_per_GPa": -0.2, "kinetic_energy_and_motion": "O 79%, P 21%; stretches P–O"}, {"frequency_cm-1": 1093, "symmetry": "Au", "allowed_in": "infrared", "gruneisen_parameter": -0.17, "slope_cm-1_per_GPa": -4.4, "kinetic_energy_and_motion": "O 90%; stretches P–O"}, {"frequency_cm-1": 1098, "symmetry": "Ag", "allowed_in": "Raman", "gruneisen_parameter": -0.04, "slope_cm-1_per_GPa": -1.0, "kinetic_energy_and_motion": "O 72%, P 28%; stretches P–O antisymmetrically"}, {"frequency_cm-1": 1112, "symmetry": "Au", "allowed_in": "infrared", "gruneisen_parameter": 0.08, "slope_cm-1_per_GPa": 2.2, "kinetic_energy_and_motion": "O 66%, P 34%; stretches P–O antisymmetrically"}, {"frequency_cm-1": 1124, "symmetry": "Ag", "allowed_in": "Raman", "gruneisen_parameter": 0.07, "slope_cm-1_per_GPa": 1.8, "kinetic_energy_and_motion": "O 78%, P 22%; stretches P–O"}, {"frequency_cm-1": 1129, "symmetry": "Ag", "allowed_in": "Raman", "gruneisen_parameter": 0.09, "slope_cm-1_per_GPa": 2.5, "kinetic_energy_and_motion": "O 70%, P 29%; stretches P–O antisymmetrically"}, {"frequency_cm-1": 1146, "symmetry": "Au", "allowed_in": "infrared", "gruneisen_parameter": 0.23, "slope_cm-1_per_GPa": 6.2, "kinetic_energy_and_motion": "O 67%, P 33%; stretches P–O antisymmetrically"}, {"frequency_cm-1": 1170, "symmetry": "Ag", "allowed_in": "Raman", "gruneisen_parameter": 0.38, "slope_cm-1_per_GPa": 10.6, "kinetic_energy_and_motion": "O 66%, P 34%; stretches P–O antisymmetrically"}, {"frequency_cm-1": 1253, "symmetry": "Au", "allowed_in": "infrared", "gruneisen_parameter": 0.15, "slope_cm-1_per_GPa": 4.3, "kinetic_energy_and_motion": "O 65%, P 35%; stretches P–O antisymmetrically"}], "bulk_modulus_GPa": 42, "percent_change_of_axes_for_1_percent_of_volume": {"a": 0.23, "b": 0.32, "c": 0.39}}, "ground_state": {"method": "r²SCAN", "program": "dft", "energy_above_hull_meV_per_atom": 0, "magnetic_order": "none"}, "notes_on_the_results": {"notes": ["The line at 90 cm⁻¹ moves too unevenly on the two sides to have a single slope. Squeezing and stretching give Grüneisen parameters of 1.16 and −0.88. Any other figure for such a line is the mean of the two sides', and counts as no value.", "A separate calculation of its harmonic spectrum, by frozen waves, found no imaginary mode at its own wavevectors."]}, "run_times": {"this_property": ["r²SCAN relaxation in a fixed cell, 11 runs (20 atoms, 144 k-points): from 15 s (1 step) to 63 s (6 steps) on 16 vCPUs (AMD EPYC), summing to 5.6 min.", "r²SCAN DFPT Γ-point phonons with their ground state, 3 runs (20 atoms, 45 k-points): 50 to 75 s each on 16 vCPUs (Intel Xeon), summing to 2.9 min.", "Together these used 2.3 vCPU-hours."]}}